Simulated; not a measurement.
{"formula": "C8H14INO2Si", "space_group": "P2_1", "property": "band gap under pressure", "method": {"name": "r²SCAN+rVV10, from cells of slightly less and more volume with the shape and atoms relaxed, at 0 K", "program": "dft", "known_error": "In our tests of r²SCAN on nine mostly stiff crystals without moments, the gap's dE/d ln V was on average 1.0 eV from the measured one and its dE/dP 7 meV per GPa, though a soft crystal's error per GPa can be many times that."}, "notes": ["Its molecules, chains or layers are only weakly bound to one another, so the modulus, and any slope per GPa, is rough.", "The slopes leave out spin–orbit coupling, which can change them.", "The remaining notes are on the crystal's structure and ground state.", "In a crystal of molecules, the gap in r²SCAN+rVV10 was typically 35 to 45% narrower than by G₀W₀ in our tests.", "With spin–orbit coupling a gap in r²SCAN+rVV10 is usually too narrow, so it needn't be nearer the real one than the gap without."], "caution": "Some of these results are doubtful; see the notes after them.", "values": {"gap_slope_with_pressure_meV_per_GPa": 30.1, "gap_slope_with_log_volume_eV": -0.31, "least_direct_gap_slope_with_log_volume_eV": -0.36, "hydrostatic_bulk_modulus_GPa": 10.2}, "structure": {"cell": {"a": 8.27, "b": 7.177, "c": 9.477, "beta": 101.81}, "sites": [["N", "2a", 0.1457, 0.0036, 0.2636], ["H", "2a", 0.0775, 0.1388, 0.0654], ["H", "2a", 0.0819, 0.8927, 0.0563], ["H", "2a", 0.064, 0.0242, 0.5889], ["H", "2a", 0.1569, 0.8189, 0.5429], ["H", "2a", 0.1922, 0.8393, 0.8324], ["H", "2a", 0.21, 0.1672, 0.8601], ["H", "2a", 0.302, 0.2111, 0.537], ["H", "2a", 0.3374, 0.7629, 0.9852], ["H", "2a", 0.3463, 0.2688, 0.0083], ["H", "2a", 0.379, 0.7271, 0.8117], ["H", "2a", 0.3905, 0.2867, 0.8339], ["H", "2a", 0.3837, 0.0306, 0.6575], ["H", "2a", 0.4325, 0.8344, 0.4569], ["H", "2a", 0.4666, 0.5476, 0.551], ["Si", "2a", 0.1734, 0.5037, 0.8579], ["C", "2a", 0.0468, 0.0108, 0.1158], ["C", "2a", 0.0623, 0.9877, 0.369], ["C", "2a", 0.1461, 0.9697, 0.5217], ["C", "2a", 0.2812, 0.7296, 0.8737], ["C", "2a", 0.2914, 0.2859, 0.8944], ["C", "2a", 0.3163, 0.0599, 0.5484], ["C", "2a", 0.3213, 1.0017, 0.2866], ["C", "2a", 0.4117, 0.9844, 0.4397], ["O", "2a", 0.0957, 0.4859, 0.6665], ["O", "2a", 0.3852, 0.0079, 0.1833], ["I", "2a", 0.2003, 0.5106, 0.244]], "relaxed_in": "r²SCAN+rVV10", "starting_structure": "a measured one from the Crystallography Open Database"}, "ground_state": {"method": "r²SCAN+rVV10", "program": "dft", "energy_above_hull_meV_per_atom": 242, "band_gap_eV": 2.57, "band_gap_with_spin_orbit_eV": 2.35, "magnetic_order": "none"}, "notes_on_the_results": {"notes": ["With 2% less and more volume (steps of 0.02 in ln V), and the shape and atoms relaxed, the pressure changes by +0.22 and −0.19 GPa, which is a bulk modulus of 10.2 GPa. Each 1% of volume changes a by 0.41%, b by 0.38% and c by 0.30%, and the angles too.", "The r²SCAN+rVV10 gap changes by +6 meV when squeezed and by −6 meV when stretched, so dE/d ln V is −0.31 eV and dE/dP is 30.1 meV per GPa.", "The least direct gap changes by +7 meV when squeezed and by −7 meV when stretched, so its dE/d ln V is −0.36 eV and its dE/dP is 35.6 meV per GPa.", "A slope of under 1 eV in the volume is within the method's error, so even its sign is unsure."]}, "run_times": {"this_property": ["r²SCAN+rVV10 relaxation in a fixed cell, 9 runs (54 atoms, 80 k-points): from 49 s (1 step) to 2.5 min (9 steps) on 16 vCPUs, summing to 13 min.", "r²SCAN+rVV10 single point with band energies, 3 runs (54 atoms): from 29 s (24 k-points, bands at 42 k-points) to 38 s (18 k-points, bands at 42 k-points) on 16 vCPUs (Intel Xeon), summing to 97 s.", "Together these used 3.9 vCPU-hours."]}}